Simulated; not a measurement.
{"formula": "Ca2NiF6", "space_group": "P4_2/mnm", "property": "dielectric response", "method": {"name": "r²SCAN+U (U = 2.4 eV on Ni) finite displacements for the vibrations and the Born charges, by forces and Berry phases, and HSE06 perturbation theory for the electronic permittivity, at 0 K, in its magnetic order", "program": "dft", "known_error": "In our tests of this method on magnetic insulators in which HSE06 gave a value, most of them with a U, the electronic permittivity was typically 5% from the measured one (12 crystals, whose mean errors reached 10%), and the static one typically 7% (15, many measured at room temperature, whose mean errors reached 21%)."}, "notes": ["Perturbation theory here doesn't take r²SCAN with spin, so the electronic permittivity is HSE06's, on the same structure.", "The indices and the reflectance, at normal incidence, hold well below the gap and above the vibrations, and the polarisability is by Clausius and Mossotti's relation. A single permittivity is a mean over directions, and the single index and the reflectance follow from the mean electronic permittivity. The principal indices are listed lowest first, and the birefringence is their spread.", "Tensors have x along a and y in the plane of a and b, and a Born tensor is that of the atom at its site's listed position, with a row for each direction of the field. An element's sites are numbered in the structure's order.", "The listed frequencies are harmonic, at Γ and transverse, with each degenerate set given once. Stability away from Γ wasn't calculated.", "The remaining notes are on the crystal's structure and ground state.", "In our tests on five chlorides and bromides, the gap in r²SCAN with a U was up to 1.5 eV too narrow. We have tested no fluoride, whose gap may be several eV too narrow.", "r²SCAN+U can choose the wrong magnetic order, or give one to a crystal that really has none."], "caution": "The crystal's structure or ground state is in some doubt; see the notes after the results.", "values": {"static_permittivity": 5.91, "electronic_permittivity": 2.09, "ionic_permittivity": 3.82, "refractive_index": 1.44, "principal_refractive_indices": [1.435, 1.435, 1.464], "birefringence": 0.029, "reflectance_below_the_gap": 0.033, "electronic_polarisability_Å3_per_formula_unit": 8.07, "static_permittivity_tensor": [[6.2, 0, 0], [0, 6.2, 0], [0, 0, 5.33]], "electronic_permittivity_tensor": [[2.06, 0, 0], [0, 2.06, 0], [0, 0, 2.14]], "born_charges_e": [{"site": "Ca", "mean": 2.36, "tensor": [[2.29, 0.13, 0], [0.13, 2.29, 0], [0, 0, 2.5]]}, {"site": "Ni", "mean": 2.08, "tensor": [[2.01, 0.13, 0], [0.13, 2.01, 0], [0, 0, 2.23]]}, {"site": "F1", "mean": -1.13, "tensor": [[-1.14, -0.44, 0], [-0.44, -1.14, 0], [0, 0, -1.11]]}, {"site": "F2", "mean": -1.14, "tensor": [[-1.08, -0.36, -0.08], [-0.36, -1.08, -0.08], [-0.07, -0.07, -1.25]]}], "infrared_active_frequencies_cm-1": [98, 153, 187, 238, 269, 291, 312, 319, 333, 375, 384, 439], "permittivity_that_each_adds": [0.08, 1.23, 0.36, 0.02, 0.04, 0.05, 0.03, 0.63, 0.39, 0.16, 0.84, 0.0], "other_optical_frequencies_cm-1": [43, 65, 94, 132, 136, 137, 182, 196, 213, 221, 227, 230, 265, 271, 300, 341, 342, 348, 368, 371, 377, 459, 462, 468, 491], "highest_polar_longitudinal_frequency_cm-1": 522}, "structure": {"cell": {"a": 5.008, "c": 10.138}, "sites": [["Ca", "4e", 0, 0, 0.334], ["Ni", "2a", 0, 0, 0], ["F", "4f", 0.2859, 0.2859, 0], ["F", "8j", 0.3141, 0.3141, 0.3476]], "relaxed_in": "r²SCAN+U (U = 2.4 eV on Ni)", "starting_structure": "a calculated one from the Alexandria database"}, "ground_state": {"method": "r²SCAN+U", "program": "dft", "energy_above_hull_meV_per_atom": 71, "magnetic_order": "ferromagnetic", "kind_of_order_is_decided_in_this_method": false}, "notes_on_the_results": {"notes": ["Of the 3.82 that the ions add to the mean permittivity, 1.23 comes from the vibration at 153 cm⁻¹ (kinetic energy 56% F and 39% Ca), 0.84 from that at 384 cm⁻¹ (74% F and 17% Ca) and 0.63 from that at 319 cm⁻¹ (69% F and 28% Ca). The polar vibrations' mean frequency, weighted by what each adds and taken over inverse squares, is 215 cm⁻¹. That leaves out those under 153 cm⁻¹, which together add only 0.08.", "The lowest optical vibration's kinetic energy is 100% F, and the highest one's 78% F and 22% Ca.", "The structure's symmetry forbids piezoelectricity.", "For comparison, the crystal was relaxed again and calculated wholly in PBEsol, with a U of 6.2 eV on Ni. Its volume there is 0.5% smaller. Its gap on the k-mesh is then 5.63 eV. That gives a mean electronic permittivity of 2.27 and a static one of 6.37, with the lowest vibration at 52 cm⁻¹. That relaxation, and any run in PBEsol with phonons or Berry phases, count in this record's times, but not in its values.", "The remaining notes are on the crystal's structure and ground state.", "The magnetic order is undecided, since the lowest states are too close to rank with confidence.", "The gap depends on the order: in r²SCAN+U and on the same k-points, another state, with opposed spins and no net moment, has a gap that is 0.07 eV wider."]}, "run_times": {"this_property": ["r²SCAN+U finite-difference Γ-point phonons with their ground state (18 atoms, 75 k-points, spin-polarised): 3.6 min on 16 vCPUs (Intel Xeon).", "r²SCAN+U single point with Berry-phase polarisation, 6 runs (18 atoms, 75 k-points, spin-polarised): 19 to 38 s each on 4 vCPUs (Intel Xeon), summing to 3.5 min.", "r²SCAN+U single point with Berry-phase polarisation, 7 runs (18 atoms, 75 k-points, spin-polarised): 11 to 31 s each on 16 vCPUs, summing to 2.5 min.", "HSE06 single point (18 atoms, 8 k-points, spin-polarised): 14 s on 16 vCPUs (AMD EPYC).", "HSE06 DFPT permittivity and Born charges with their ground state (18 atoms, 8 k-points, further k-points of its own for the field's response, spin-polarised): 3.3 min on 16 vCPUs (Intel Xeon).", "PBEsol+U single point, 2 runs (18 atoms, spin-polarised): 13 s (75 k-points) and 19 s (144 k-points) on 4 vCPUs (AMD EPYC).", "PBEsol+U relaxation (18 atoms, 75 k-points, spin-polarised, 5 steps): 10 s on 16 vCPUs (AMD EPYC).", "PBEsol+U single point with band energies (18 atoms, 144 k-points, bands at 43 k-points, spin-polarised): 18 s on 16 vCPUs (AMD EPYC).", "PBEsol+U single point with band energies (18 atoms, 144 k-points, bands at 18 k-points, spin-polarised): 26 s on 4 vCPUs (AMD EPYC).", "PBEsol+U DFPT Γ-point phonons, permittivity and Born charges with their ground state (18 atoms, 75 k-points, further k-points of its own for the field's response, spin-polarised): 96 s on 16 vCPUs (Intel Xeon).", "Together these used 3.4 vCPU-hours."]}}